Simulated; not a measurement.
{"formula": "SrTiO3", "space_group": "Pm-3m", "property": "point defect", "of": {"defect": "Cl on O's site"}, "method": {"name": "HSE06 supercell at one k-point, with the atoms relaxed from where r²SCAN left them after a search in PBEsol, and corrected for its size, with r²SCAN's changes of energy in a larger supercell of 130 atoms", "program": "VASP 6.6.1, with our DFT code for the band gap and the permittivities, and pydefect 0.10.1 for the correction", "known_error": "Twenty donors' levels were 0.13 eV from measured ones on average, but the eight deeper than 0.1 eV were 0.3 off and the worst 1.2; those tests had no larger supercell and no relaxation in the hybrid."}, "notes": ["A DX centre isn't ruled out, since the search has missed that deep state of charge −1 in other such donors. Only the nearest neighbours are listed, so longer bonds may be left out.", "A shallow level's depth isn't the hybrid's own, since the model takes its mass and permittivity from the study in r²SCAN. In such a compound of Ti, HSE06's gap may be too wide as well as too narrow, and the levels' depths err with it.", "The remaining notes are on the crystal's structure and ground state.", "The gap in r²SCAN is typically 20 to 30% too narrow, by our tests."], "caution": "Some of these results are doubtful; see the notes after them.", "structure": {"cell": {"a": 3.907}, "sites": [["Sr", "1a", 0, 0, 0], ["Ti", "1b", 0.5, 0.5, 0.5], ["O", "3c", 0, 0.5, 0.5]], "relaxed_in": "r²SCAN", "starting_structure": "a measured one from the Crystallography Open Database"}, "values": {"host_band_gap_eV": 3.34, "stable_charges": [1, 0], "further_charges_may_be_stable": true, "transition_levels": [{"charges": "+1/0", "above_valence_band_eV": 3.34, "below_conduction_band_eV": 0.0, "kind": "shallow donor"}]}, "ground_state": {"method": "r²SCAN", "program": "our DFT code", "energy_above_hull_meV_per_atom": 0, "magnetic_order": "none"}, "notes_on_the_results": {"notes": ["The perfect crystal gains by a distortion that a defect or a carrier set off in another calculation, so it is probably unstable at 0 K, and these numbers are for the undistorted form.", "Charges from +1 to −1 were calculated, in a supercell of 60 atoms whose images lie 9.6 Å apart. There, at one mean-value k-point, away from Γ, VASP relaxed six defect structures with PBEsol, and then, with r²SCAN, the best at each charge that the defect held. A relaxation stops, often at its first step in the second functional, once it is predicted to gain under 4 meV more in the first or 8 meV in the second, and that gain is counted. One that runs out of steps may have up to 50 meV left. The size correction (after Kumagai and Oba) uses a static permittivity taken as over 200. In our DFT code's perturbation theory with r²SCAN a polar vibration is imaginary, at 87i cm⁻¹, so the crystal has no static permittivity of its own, and that vibration is taken as real and very soft.", "VASP then relaxed the perfect cell and two of the defect's structures in HSE06, on the same lattice. The perfect cell's atoms hardly moved. The valence-band top is the perfect cell's highest level, moved by r²SCAN's step from its k-point to the true top, and the gap of 3.3 eV is HSE06's by our DFT code.", "With r²SCAN, VASP also relaxed the states that are stable or nearly so in a larger supercell, of 130 atoms whose images lie 12.4 Å apart, and corrected them likewise. That changed their energies by −0.08 eV at +1. HSE06 wasn't run in that cell, and its energies at those charges are given the same changes.", "As the Fermi level rises through the gap, the defect's charge goes from +1 to 0. (+1/0) is shallow: no deeper state of its electron was found, and a hydrogen-like model with a calculated band mass of 0.9 free-electron masses binds it by under 0.01 eV. No negative state was found to be stable in the gap.", "Counting from the valence-band top, the study from r²SCAN's energies, in the same gap, has (+1/0) shallow, under 0.01 eV from the conduction-band bottom by a hydrogen-like model.", "At a charge of +1, it has 2 Ti at 2.30 Å and 4 Sr at 2.87 to 2.91 Å, where O had 2 Ti at 1.95 Å and 4 Sr at 2.76 Å.", "In HSE06 some of the charge is in a band at a charge of 0, so that state is left out.", "The defect's own relaxation in HSE06 gained 0.01 eV at +1.", "These further numbers aren't settled. A state at a charge of 0 isn't counted, since some of the charge is in a band. If it is counted, then by HSE06's own states, at +1 and 0, (+1/0) lies 0.14 eV inside the conduction band. The energy of so spread an electron depends on the cell. At its one k-point, the perfect crystal's lowest empty level lies 0.37 eV above the conduction-band bottom, and the electron gains up to 0.18 eV by exchange with itself."]}, "run_times": {"this_property": ["Our DFT code, r²SCAN single point (5 atoms, 128 k-points): 6 s on 4 vCPUs (Intel Xeon Platinum 8259CL).", "Our DFT code, HSE06 single point (5 atoms, 128 k-points): 5 s on 16 vCPUs (AMD EPYC).", "Our DFT code, r²SCAN single point with band energies (5 atoms, 500 k-points, bands at 4 k-points): 4 s on 4 vCPUs (AMD EPYC).", "Our DFT code, r²SCAN DFPT Γ-point phonons, permittivity and Born charges with their ground state (5 atoms, 256 k-points, 256-point k-mesh for the density and further k-points of its own for the field's response): 16 s on 4 vCPUs (Intel Xeon 6975P-C).", "pydefect, finite-size charge corrections, 8 runs: 2 to 3 s each on 4 vCPUs (AMD EPYC), summing to 21 s.", "Its runs, timed or not, include those on the perfect crystal, and the semilocal search for the defect's structures."]}}